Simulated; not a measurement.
{"material": "amorphous SiO₂/largely crystalline HfO₂ with an oxide layer of 75% Na and 25% Ta", "family": "dipole layers between amorphous silica and largely crystalline hafnia", "design": {"dopant": "Na", "codopant": "Ta", "share": 25}, "added_cations_1e14_per_cm2": {"Na": 5.44, "Ta": 1.81}, "method": "Learned potentials made this structure. NEP89 quenched the two films, and PET-MAD relaxed them, and then, with every mass set to 25 u, melted the middle of the stack at 5000 K, held it at 3200 K for 4.5 ps, cooled it to 1400 K in 9 ps and then to 100 K, and relaxed it. r²SCAN at 500 eV (PAW, Γ point, dipole correction) then relaxed it for up to 12 steps, towards 0.12 eV/Å. Atoms tagged 0 stayed where the potentials put them, and those tagged 2 moved as one body. The undoped stacks' and crystalline oxides' values were calculated beforehand in the DFT code, with the same PAW files. A threshold shift is the vacuum step of a blank, which is the same stack with a layer of HfO₂, less this stack's.", "check_against_measurements": "This method missed its check: for six elements, differences between mean shifts were 0.32 V off, where 0.25 was allowed and predicting no change gives 0.44. That supports a large change's direction, and not its size. The other quantities are unchecked. No measured shift was compared for Na.", "limits": "There is no silicon channel, gate metal or fixed charge, and the layer was put at the interface by hand. The potentials have no explicit long-range electrostatics. PET-MAD's energies favour large dipoles more than r²SCAN's do, so it probably exaggerates differences between layers. The slab's free faces can set its gap. The melt's height is fixed by an assumed volume for each oxide, which the added thickness mostly repeats.", "note": "This is one small glass. Its step scatters from glass to glass by 0.6 to 1.2 V, depending on the layer, so only the mean of many is a prediction. A state's shares are as the DFT code divides it among the atoms, and another division would give other shares.", "zero_of_the_shifts": "The blank only adds HfO₂ to HfO₂, which should shift nothing, yet its vacuum step lies 0.26 ± 0.05 V from that of the stack with no layer, for an unknown cause. So the zero of these shifts is unsure by about that much, and those from the blank were mostly more negative than the measured ones.", "threshold_shift_of_all_cells_V": {"mean": -1.334, "standard_error": 0.088, "cells": 127, "mean_from_the_stack_with_no_layer": -1.066}, "r2SCAN": {"vacuum_step_hafnia_less_silica_eV": -0.054, "slab_gap_eV": 4.179, "highest_filled_state_shares": {"O": 0.96, "Si": 0.01, "Hf": 0.02, "Na": 0.0, "Ta": 0.01}, "lowest_empty_state_shares": {"O": 0.65, "Si": 0.25, "Hf": 0.05, "Na": 0.03, "Ta": 0.02}, "threshold_shift_V": -1.364, "largest_force_left_eV_per_angstrom": 0.684, "dopants": {"Na": {"effective_coordination_number": 4.32, "oxygen_bond_angstrom": 2.389, "share_of_its_oxygens_on_Si": 0.56, "share_of_its_oxygens_on_Hf": 0.56}, "Ta": {"effective_coordination_number": 4.27, "oxygen_bond_angstrom": 1.893, "share_of_its_oxygens_on_Si": 0.44, "share_of_its_oxygens_on_Hf": 0.56}}, "Si_O_Si_bridges": 43, "oxygens_on_one_Si": 10, "O_O_bonds": 0}, "structure_from_the_learned_potentials": {"cell_angstrom": [10.5, 10.5, 29.0], "elements": "O O O O O O Si O O O O O Si Si O O Si O O Si O O Si Si O O O Si O Si Si O O O O O Si O O O Si O O Si Si Si O Si Si Si Si Si O O Si Si O O O O O Si O O Si O O O O O O O Hf O Hf Hf O Hf Hf Hf O Hf O O O O O O O Hf Hf O Hf Hf O O O O Hf O O O Hf O O O O Hf O O O O O Hf O O O Hf Hf Hf O Hf O O O Hf Hf O O O O O O O O O O Hf Hf O O O Hf O O O Na Na Na O Na Na Ta O Na O Ta O O O", "tags": "1101110100001111010000111111010101100110101000101111100111111001100000012111212122221221212121112122112121121112211121111222212211221222212111221111111111111111", "positions_angstrom": [[7.57, 4.731, 11.032], [1.741, 0.321, 16.122], [5.738, 10.232, 6.472], [0.503, 6.773, 14.435], [6.416, 10.093, 11.227], [4.818, 1.597, 10.333], [6.43, 6.566, 7.7], [1.826, 5.5, 11.713], [1.25, 0.537, 7.585], [0.655, 1.933, 5.465], [3.642, 8.702, 6.91], [6.142, 5.999, 9.222], [3.784, 2.192, 13.488], [4.951, 6.578, 10.194], [10.07, 1.247, 9.263], [2.944, 10.158, 10.778], [0.728, 7.141, 8.101], [2.234, 1.895, 9.621], [9.621, 7.134, 5.554], [8.644, 1.46, 8.439], [10.139, 5.967, 7.858], [3.02, 0.403, 5.792], [3.32, 5.116, 12.324], [1.268, 0.558, 14.628], [6.758, 8.475, 13.258], [9.202, 2.955, 12.01], [9.864, 5.867, 11.249], [3.651, 6.549, 15.251], [0.461, 9.756, 5.359], [6.636, 8.546, 11.655], [0.999, 1.764, 8.622], [4.329, 5.378, 11.075], [2.16, 6.698, 7.449], [0.989, 7.254, 9.696], [0.662, 3.86, 15.567], [4.944, 6.432, 6.986], [1.363, 0.512, 5.968], [7.935, 2.552, 9.466], [9.275, 8.562, 13.817], [7.773, 0.113, 8.213], [3.473, 0.777, 9.813], [8.379, 9.39, 6.043], [7.828, 7.578, 11.01], [7.14, 9.61, 7.1], [4.124, 10.233, 6.849], [3.674, 7.267, 7.621], [4.703, 1.023, 12.795], [10.28, 2.947, 6.449], [0.79, 6.626, 11.163], [7.952, 7.646, 13.972], [0.335, 8.178, 13.678], [7.955, 3.142, 10.987], [3.329, 3.512, 12.616], [0.056, 8.493, 7.506], [9.87, 8.713, 6.053], [5.722, 1.041, 11.53], [10.355, 1.406, 14.457], [2.383, 1.441, 13.831], [6.917, 2.142, 11.843], [3.573, 6.018, 13.629], [9.46, 0.819, 16.898], [9.252, 5.818, 6.502], [8.962, 2.128, 6.987], [7.267, 0.698, 14.203], [8.293, 6.09, 11.567], [9.746, 4.379, 5.858], [3.961, 7.389, 9.216], [6.796, 8.162, 7.763], [7.65, 5.815, 6.908], [4.055, 0.388, 8.343], [0.745, 3.134, 7.765], [1.141, 9.581, 13.922], [5.236, 6.714, 22.11], [3.832, 2.282, 17.773], [5.072, 0.647, 18.058], [9.67, 2.782, 16.242], [5.236, 2.83, 23.584], [7.176, 8.0, 19.494], [3.486, 4.126, 23.214], [10.078, 0.522, 18.723], [1.736, 2.831, 23.586], [6.987, 9.377, 23.211], [10.486, 0.348, 21.825], [6.986, 2.877, 21.629], [5.204, 6.297, 15.686], [5.239, 8.082, 23.582], [5.236, 0.023, 23.636], [5.278, 7.065, 20.038], [3.484, 2.876, 21.629], [0.425, 5.831, 16.262], [3.486, 9.377, 23.211], [0.904, 9.541, 18.7], [6.984, 4.126, 23.214], [10.434, 4.132, 19.601], [2.565, 5.651, 16.106], [2.004, 4.115, 19.576], [3.486, 0.349, 21.822], [5.756, 9.469, 19.128], [8.734, 6.713, 22.112], [10.49, 8.127, 21.625], [3.453, 7.661, 17.881], [6.953, 6.608, 18.038], [10.486, 9.374, 23.213], [1.574, 1.387, 19.992], [3.487, 5.599, 21.825], [0.19, 5.697, 18.366], [3.371, 10.118, 18.411], [1.736, 6.713, 22.109], [8.664, 1.39, 19.992], [6.882, 1.848, 17.718], [3.144, 8.109, 15.269], [8.737, 8.082, 23.583], [8.736, 0.023, 23.641], [6.37, 2.097, 15.618], [7.681, 7.415, 15.508], [8.913, 5.099, 16.322], [10.487, 2.874, 21.632], [7.23, 2.658, 19.513], [0.064, 7.723, 19.166], [3.084, 2.518, 19.568], [10.366, 2.733, 18.221], [5.237, 1.463, 22.111], [3.487, 8.126, 21.627], [1.736, 5.272, 23.637], [5.236, 5.273, 23.638], [2.253, 9.001, 16.967], [1.736, 1.463, 22.113], [8.738, 2.832, 23.586], [8.798, 9.223, 18.848], [4.638, 2.722, 14.73], [8.732, 5.272, 23.64], [6.985, 5.599, 21.824], [1.829, 7.213, 20.012], [6.99, 8.127, 21.626], [1.736, 8.081, 23.58], [6.989, 0.351, 21.824], [1.737, 0.022, 23.639], [3.871, 8.452, 19.573], [10.485, 4.127, 23.216], [5.516, 0.351, 16.199], [6.368, 4.019, 16.492], [8.841, 6.92, 20.049], [8.738, 1.464, 22.115], [10.484, 5.599, 21.826], [5.232, 1.834, 19.95], [8.406, 4.175, 19.516], [2.941, 5.693, 18.472], [0.617, 10.051, 10.92], [0.217, 4.275, 13.218], [8.107, 6.205, 13.183], [2.866, 3.355, 16.1], [3.459, 9.236, 12.835], [8.719, 1.411, 13.28], [0.622, 7.759, 17.025], [7.896, 9.686, 16.362], [5.302, 7.727, 11.277], [6.987, 5.76, 16.431], [9.267, 0.161, 12.149], [8.206, 2.852, 14.904], [0.798, 7.935, 12.114]]}, "structure_after_r2SCAN": {"cell_angstrom": [10.5, 10.5, 29.0], "elements": "O O O O O O Si O O O O O Si Si O O Si O O Si O O Si Si O O O Si O Si Si O O O O O Si O O O Si O O Si Si Si O Si Si Si Si Si O O Si Si O O O O O Si O O Si O O O O O O O Hf O Hf Hf O Hf Hf Hf O Hf O O O O O O O Hf Hf O Hf Hf O O O O Hf O O O Hf O O O O Hf O O O O O Hf O O O Hf Hf Hf O Hf O O O Hf Hf O O O O O O O O O O Hf Hf O O O Hf O O O Na Na Na O Na Na Ta O Na O Ta O O O", "tags": "1101110100001111010000111111010101100110101000101111100111111001100000012111212122221221212121112122112121121112211121111222212211221222212111221111111111111111", "positions_angstrom": [[7.684, 4.822, 10.988], [2.085, 0.19, 16.181], [5.738, 10.232, 6.472], [0.798, 6.731, 14.486], [6.544, 10.213, 11.05], [4.778, 1.627, 10.297], [6.43, 6.566, 7.7], [1.983, 5.462, 11.654], [1.25, 0.537, 7.585], [0.655, 1.933, 5.465], [3.642, 8.702, 6.91], [6.142, 5.999, 9.222], [4.043, 2.18, 13.527], [5.002, 6.637, 10.2], [10.072, 1.222, 9.24], [2.992, 10.117, 10.761], [0.728, 7.141, 8.101], [2.22, 1.87, 9.631], [9.621, 7.134, 5.554], [8.644, 1.46, 8.439], [10.139, 5.967, 7.858], [3.02, 0.403, 5.792], [3.448, 5.093, 12.339], [1.623, 0.424, 14.681], [7.024, 8.696, 13.089], [9.169, 2.994, 12.083], [9.968, 5.879, 11.293], [3.863, 6.488, 15.235], [0.461, 9.756, 5.359], [6.798, 8.672, 11.508], [0.999, 1.764, 8.622], [4.468, 5.447, 11.126], [2.16, 6.698, 7.449], [1.005, 7.246, 9.693], [0.847, 3.738, 15.874], [4.944, 6.432, 6.986], [1.363, 0.512, 5.968], [8.014, 2.598, 9.46], [9.524, 8.569, 13.892], [7.773, 0.113, 8.213], [3.471, 0.77, 9.813], [8.379, 9.39, 6.043], [7.97, 7.658, 10.869], [7.14, 9.61, 7.1], [4.124, 10.233, 6.849], [3.674, 7.267, 7.621], [4.853, 0.986, 12.747], [10.28, 2.947, 6.449], [0.919, 6.581, 11.17], [8.089, 7.82, 13.922], [0.587, 8.106, 13.719], [7.969, 3.21, 10.981], [3.563, 3.502, 12.671], [0.056, 8.493, 7.506], [9.87, 8.713, 6.053], [5.782, 1.12, 11.429], [10.671, 1.229, 14.554], [2.668, 1.414, 13.94], [6.794, 2.354, 11.701], [3.709, 6.032, 13.615], [9.92, 0.444, 17.072], [9.252, 5.818, 6.502], [8.962, 2.128, 6.987], [7.487, 0.921, 14.043], [8.399, 6.191, 11.502], [9.746, 4.379, 5.858], [3.961, 7.389, 9.216], [6.796, 8.162, 7.763], [7.65, 5.815, 6.908], [4.055, 0.388, 8.343], [0.745, 3.134, 7.765], [1.47, 9.484, 13.928], [5.688, 6.566, 22.179], [4.296, 2.195, 17.811], [5.52, 0.552, 18.112], [10.104, 2.351, 16.39], [5.687, 2.682, 23.653], [7.643, 7.896, 19.582], [3.937, 3.978, 23.283], [10.556, 0.314, 18.917], [2.188, 2.683, 23.655], [7.439, 9.229, 23.28], [10.938, 0.199, 21.894], [7.437, 2.728, 21.698], [5.42, 6.237, 15.635], [5.69, 7.934, 23.65], [5.687, -0.125, 23.705], [5.735, 6.942, 20.097], [3.935, 2.728, 21.698], [0.694, 5.759, 16.334], [3.938, 9.229, 23.28], [1.412, 9.358, 18.885], [7.435, 3.978, 23.283], [10.875, 3.93, 19.692], [2.814, 5.568, 16.101], [2.45, 3.972, 19.6], [3.938, 0.2, 21.891], [6.206, 9.367, 19.187], [9.185, 6.565, 22.181], [10.941, 7.979, 21.694], [3.853, 7.547, 17.953], [7.369, 6.676, 17.99], [10.938, 9.226, 23.282], [2.036, 1.263, 20.058], [3.939, 5.451, 21.894], [0.522, 5.504, 18.423], [3.846, 10.009, 18.405], [2.187, 6.564, 22.178], [9.081, 1.249, 20.078], [7.409, 1.909, 17.713], [3.405, 8.053, 15.334], [9.188, 7.934, 23.652], [9.187, -0.125, 23.71], [6.737, 2.151, 15.678], [7.653, 7.649, 15.414], [9.161, 5.494, 16.012], [10.938, 2.726, 21.701], [7.687, 2.546, 19.588], [0.499, 7.54, 19.291], [3.544, 2.399, 19.624], [10.77, 2.472, 18.349], [5.689, 1.315, 22.18], [3.939, 7.978, 21.696], [2.187, 5.124, 23.706], [5.687, 5.124, 23.707], [2.631, 8.874, 17.069], [2.187, 1.315, 22.182], [9.189, 2.684, 23.655], [9.293, 9.106, 19.083], [4.951, 2.66, 14.756], [9.184, 5.124, 23.709], [7.436, 5.451, 21.893], [2.248, 6.986, 20.091], [7.441, 7.979, 21.695], [2.187, 7.933, 23.649], [7.44, 0.203, 21.892], [2.188, -0.126, 23.708], [4.354, 8.322, 19.624], [10.936, 3.978, 23.284], [6.093, 0.326, 16.278], [6.774, 4.113, 16.415], [9.251, 6.751, 20.121], [9.189, 1.316, 22.184], [10.935, 5.451, 21.895], [5.697, 1.714, 19.987], [8.877, 4.041, 19.639], [3.231, 5.595, 18.463], [0.721, 9.93, 10.903], [-0.639, 4.581, 13.803], [8.164, 6.36, 13.118], [3.157, 3.28, 16.188], [3.636, 9.201, 12.757], [9.084, 1.435, 13.32], [0.992, 7.631, 17.174], [8.191, 9.603, 16.608], [5.447, 7.84, 11.198], [7.258, 5.898, 16.346], [9.506, 0.197, 12.136], [8.681, 2.795, 15.09], [0.974, 7.883, 12.129]]}, "run_times": ["melt and quench of 2 cells with the learned potential PET-MAD, 64 runs (160 atoms): 1,994 to 6,026 s each on 4 vCPUs (AMD EPYC, Intel Xeon).", "r²SCAN relaxation, 127 runs (160 atoms): 106 to 1,113 s each on 16 vCPUs (AMD EPYC, Intel Xeon).", "HSE06 single point, 4 runs (160 atoms): 590 to 739 s each on 16 vCPUs (AMD EPYC, Intel Xeon)."]}